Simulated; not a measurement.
{"formula": "Ba2RhPaO6", "space_group": "Fm-3m", "property": "Bader charges", "method": {"name": "r²SCAN, with Bader's analysis of the density", "program": "our DFT code", "known_error": "In our tests on over 100 crystals, our DFT code's and VASP's mean charges of an element differed by 0.01 e in the median, and by about 0.3 e at most, in perchlorates, where our DFT code's match a calculation with all the electrons."}, "notes": ["A Bader charge is not an oxidation state: in a salt it's usually smaller, and in an alloy it also counts how the atoms share the space.", "Our own script averages the atoms' charges, and gives any maximum of the density on a bond between two like atoms of a non-metal or metalloid to those atoms.", "The values leave out spin–orbit coupling.", "The remaining notes are on the crystal's structure and ground state.", "Few compounds of Pa have been made, so a missing competing phase is likelier than usual.", "Where empty 5f levels set the gap, that in r²SCAN can be far narrower than a hybrid functional's, and we haven't tested it against measurement.", "With spin–orbit coupling a gap in r²SCAN is usually too narrow, so it needn't be nearer the real one than the gap without."], "values": {"mean_charges_e": {"Ba": 1.59, "Rh": 1.4, "Pa": 2.81, "O": -1.23}, "mean_basin_volumes_Å3": {"Ba": 22.5, "Rh": 11.7, "Pa": 14.8, "O": 12.8}}, "structure": {"cell": {"a": 8.407}, "sites": [["Ba", "8c", 0.25, 0.25, 0.25], ["Rh", "4a", 0, 0, 0], ["Pa", "4b", 0.5, 0.5, 0.5], ["O", "24e", 0.2436, 0, 0]], "relaxed_in": "r²SCAN", "starting_structure": "a calculated one from the Alexandria database"}, "ground_state": {"method": "r²SCAN", "program": "our DFT code", "energy_above_hull_meV_per_atom": 0, "magnetic_order": "none"}, "run_times": {"this_property": ["Our DFT code, r²SCAN single point with Bader charges (10 atoms, 7×7×7 k-mesh): 7 s on 4 vCPUs (AMD EPYC)."]}}